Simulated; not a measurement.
{"stack_from_the_bottom_up": "Ru(0001) | Ru2Si(010)", "subject": "The electrical resistance and the adhesion of a clean, sharp join of two conductors, as at the floor of a via in a chip's wiring.", "series": ["Sharp joins with Ru(0001) (what changes is the other conductor, and with it the match of the lattices)", "Sharp joins with Ru2Si(010) (what changes is the other conductor, and with it the match of the lattices)"], "method": {"structure": "Plane-wave PAW r²SCAN in our DFT code, at 0 K, with a smooth cutoff centred on 450 eV and no spin–orbit coupling. The slab has 120 atoms and 77 Å², with vacuum beyond it and a dipole correction. Its crystals share one plane lattice, at which each bulk was relaxed along the normal. Each lead's outer planes keep that bulk's spacing, and the upper ones move as one block. The rest was relaxed with 10 k-points in the plane and 0.2 eV of Gaussian smearing, without spin.", "search": "The learned potentials PET-MAD-XS and PET-MAD proposed forms, in 360 relaxations and short anneals. Those varied each crystal's translation and twin, and the number of each lead's atoms at its face (by whole formula units), which come from or go to its bulk. 2 of 2 independent searches ended within 0.01 J/m² of PET-MAD's lowest. r²SCAN relaxed 3 forms, and the lowest that kept both leads' crystals whole is given. The faces, their terminations and orientation, and the repeat were chosen, and not searched. The interfaces were kept sharp, so mixing and reaction weren't tried.", "resistance": "Landauer transmission at zero bias between two semi-infinite perfect crystals, from plane-wave PAW DFT in our DFT code, in r²SCAN, PBEsol and LAK (the meta-GGA of Lebeda, Aschebrock and Kümmel), all on one structure. The junction's potential comes from a slab of 252 atoms, with about 15 Å or more of each crystal, k-points that span 38 Å or more, a Gaussian smearing of 0.1 eV and no search for lower electronic states. Each crystal's potential comes from a bulk run of its own. The plane waves fade out smoothly around 450 eV in r²SCAN, 360 eV in PBEsol and 570 eV in LAK. The conductance per area, G, is averaged over the electrons' energies at 300 K, with the atoms at rest, and is summed over 74 inequivalent k-points in r²SCAN, on a fixed mesh of 18×8. With G₁ and G₂ the perfect crystals' ballistic conductances, the specific resistance is 1/G − (1/G₁ + 1/G₂)/2, a formula that takes the arriving electrons' directions to be randomised. 1 fΩ m² is 10⁻¹⁵ Ω m².", "adhesion": "The work of adhesion parts two materials. A bare lead is left with a perfect, pure face, for which any atoms come from or go to its bulk. Each half keeps the stack's plane lattice, and was shaken and relaxed by r²SCAN, with no search for reconstructions. The energies are single points with 22 k-points and 0.15 eV of smearing, extrapolated to none, each with a search for lower electronic states, which tries other magnetic orders in r²SCAN only. PBEsol and RPBE use r²SCAN's structures, scaled evenly to their own mean volume of the two leads."}, "checks_and_errors": {"resistance": "This method missed its lab check. On sharp joins of 27 pairs of elemental metals, the main method differed from the resistances measured in cold, mostly sputtered multilayers by a factor of 1.8 on average, with 16 too high, and several off by over threefold. A magnet counted by a quarter of the sum of its two spins' resistances. Without the 4 pairs that mix most in those samples the mean factor was 1.6. Where two pairs' measurements differ by over 75%, it ordered them rightly 83% of the time. Through a layer of h-BN it was many orders of magnitude under the one measurement, whose transferred sheet may not have been in clean contact. We found no usable measurement for a conducting liner, a residue or a compound's join. As a second code, SIESTA with TBtrans repeated 88 of our smaller junctions in PBEsol, on the same structures and by the same formula. Of those, 53 had a liner or residue, and 81 were drawn at random. It gave no result on 2 more. It hadn't finished 2 more. Our DFT code's whole resistance differed from SIESTA's by a median 1.9%, and by at most 17%.", "adhesion": "Works of adhesion missed our lab check, on 12 similar pairs, nearly all with Cu. Clean cells at 0 K differed from the measurements, most of which were made hot, by 99% of their size on average (10 too high).", "our_tests_of_these_stacks": "In 12 stacks, longer leads with refined k-points moved the resistance by under 4%, but by 9% through graphene. In eight, denser k-points moved the work by under 1%. Relaxing 4 Å more of each lead moved the work by up to 3%, and the resistance by up to 4% in six joins and by 5, 9 and 21% through three crystalline films. In 12 joins drawn at random, a search of twice the effort from another seed found a form over 0.01 J/m² lower once, by 0.02 J/m². Another orientation can change both values far more. ", "limits": "A real join is often rough, mixed or contaminated. A small repeat has no widely spaced misfit dislocations, and fixes the crystals' orientation and strain."}, "layers_in_r²SCAN": {"lower Ru": {"crystal": "hcp", "surface_cells": 12, "principal_strains_in_the_plane_percent": [2.6, -1.3], "strain_along_the_normal_percent": -0.3}, "upper Ru2Si": {"crystal": "space group Pnma", "axes_of_its_indices_A": [5.3, 4.0, 7.4], "surface_cells": 2, "principal_strains_in_the_plane_percent": [1.4, -2.5], "strain_along_the_normal_percent": 0.8, "least_angle_between_its_closest_rows_and_those_of_the_crystal_below_deg": 5}, "atoms_added_to_the_lower_and_the_upper_lead's_perfect_face": [0, 0]}, "resistance": {"by_method": {"r²SCAN": {"specific_resistance_fOhm_m2": 1.13, "conductance_per_fOhm_m2": 0.4915, "perfect_crystal's_ballistic_conductance_per_fOhm_m2": {"lower Ru": 1.67, "upper Ru2Si": 0.825}, "percent_of_channels_reflected": {"lower Ru": 70.6, "upper Ru2Si": 40.4}, "percent_that_must_reflect_for_want_of_a_channel_at_the_same_wavevector_of_this_cell": {"lower Ru": 51.0, "upper Ru2Si": 1.0}, "change_in_the_resistance_on_every_other_k_point_percent": 0.3}, "PBEsol": {"specific_resistance_fOhm_m2": 1.12, "conductance_per_fOhm_m2": 0.4907, "perfect_crystal's_ballistic_conductance_per_fOhm_m2": {"lower Ru": 1.66, "upper Ru2Si": 0.816}, "percent_of_channels_reflected": {"lower Ru": 70.4, "upper Ru2Si": 39.9}, "percent_that_must_reflect_for_want_of_a_channel_at_the_same_wavevector_of_this_cell": {"lower Ru": 51.0, "upper Ru2Si": 0.0}, "change_in_the_resistance_on_every_other_k_point_percent": -0.2}, "LAK": {"specific_resistance_fOhm_m2": 1.14, "conductance_per_fOhm_m2": 0.4896, "perfect_crystal's_ballistic_conductance_per_fOhm_m2": {"lower Ru": 1.68, "upper Ru2Si": 0.829}, "percent_of_channels_reflected": {"lower Ru": 70.8, "upper Ru2Si": 40.9}, "percent_that_must_reflect_for_want_of_a_channel_at_the_same_wavevector_of_this_cell": {"lower Ru": 51.0, "upper Ru2Si": 0.0}, "change_in_the_resistance_on_every_other_k_point_percent": -0.1}}, "range_across_methods_as_percent_of_their_mean": 1.5, "what_it_adds_to_a_via_of_10_by_10_nm_in_r²SCAN_ohm": 11.3, "specific_resistance_if_the_join_scattered_every_electron_at_random_from_r²SCAN's_leads_fOhm_m2": 0.905}, "adhesion": {"lower Ru | upper Ru2Si": {"work_of_adhesion_J_m2": {"r²SCAN": 4.5, "PBEsol": 4.88, "RPBE": 3.78}, "work_functions_of_the_parted_faces_in_r²SCAN_eV": {"lower half": 4.94, "upper half": 4.83}}}, "the_last_work_in_two_codes_by_r²SCAN_on_the_relaxation's_k_points_J_m2": {"VASP": 4.48, "our DFT code": 4.47}, "with_copper_for_comparison": {"Cu(111) | Ru(0001)": {"specific_resistance_fOhm_m2": {"r²SCAN": 1.05, "PBEsol": 1.06, "LAK": 1.04}, "work_of_adhesion_J_m2": {"r²SCAN": 3.33, "PBEsol": 3.56, "RPBE": 2.57}}, "Cu(111) | Ru2Si(010)": {"specific_resistance_fOhm_m2": {"r²SCAN": 1.19, "PBEsol": 1.21, "LAK": 1.18}, "work_of_adhesion_J_m2": {"r²SCAN": 2.86, "PBEsol": 3.1, "RPBE": 2.18}}}, "bonds_and_charges_in_r²SCAN": {"lower Ru | upper Ru2Si": {"spacing_of_the_two_first_layers_A": 2.15, "their_ranges_of_heights_A": [0.15, 0.17], "pairs_of_the_two_materials": {"Ru-Si": {"shortest_A": 2.42, "within_3.07_A": {"per_nm2": 14.3, "mean_A": 2.63}}, "Ru-Ru": {"shortest_A": 2.5, "within_3.48_A": {"per_nm2": 36.4, "mean_A": 2.8}}}, "atoms_at_the_interface": {"lower Ru": {"Ru": {"atoms": 12, "mean_bader_charge_e": -0.04}}, "upper Ru2Si": {"Si": {"atoms": 4, "mean_bader_charge_e": 0.7}, "Ru": {"atoms": 8, "mean_bader_charge_e": -0.27}}}}, "the leads' deeper relaxed planes": {"lower Ru": {"Ru": {"atoms": 24, "mean_bader_charge_e": 0.0}}, "upper Ru2Si": {"Si": {"atoms": 8, "mean_bader_charge_e": 0.79}, "Ru": {"atoms": 16, "mean_bader_charge_e": -0.41}}}, "net_bader_charge_e_per_nm2": {"lower Ru": -0.6, "upper Ru2Si": 0.6}}, "structure": {"about": "The relaxed slab. Its first 24 atoms and its next 24 are perfect crystal, which the lower and the upper lead continue.", "cell_A": [[5.3366, 0.0, 0.0], [0.0, 14.4176, 0.0], [0.0, 0.0, 32.0]], "atoms_A": [["Ru", 0.0, 0.007, 8.624], ["Ru", 4.002, 2.41, 8.624], ["Ru", 2.668, 4.813, 8.624], ["Ru", 1.334, 7.215, 8.624], ["Ru", 0.0, 9.618, 8.624], ["Ru", 4.002, 12.021, 8.624], ["Ru", 2.668, 0.007, 8.624], ["Ru", 1.334, 2.41, 8.624], ["Ru", 0.0, 4.813, 8.624], ["Ru", 4.002, 7.215, 8.624], ["Ru", 2.668, 9.618, 8.624], ["Ru", 1.334, 12.021, 8.624], ["Ru", 1.334, 13.61, 6.5], ["Ru", 0.0, 1.595, 6.5], ["Ru", 4.002, 3.998, 6.5], ["Ru", 2.668, 6.401, 6.5], ["Ru", 1.334, 8.804, 6.5], ["Ru", 0.0, 11.207, 6.5], ["Ru", 4.002, 13.61, 6.5], ["Ru", 2.668, 1.595, 6.5], ["Ru", 1.334, 3.998, 6.5], ["Ru", 0.0, 6.401, 6.5], ["Ru", 4.002, 8.804, 6.5], ["Ru", 2.668, 11.207, 6.5], ["Si", 1.479, 13.603, 23.205], ["Si", 1.479, 6.395, 23.205], ["Si", 4.147, 1.411, 23.205], ["Si", 4.147, 8.62, 23.205], ["Ru", 2.524, 11.402, 23.205], ["Ru", 2.524, 4.193, 23.205], ["Ru", 5.192, 10.821, 23.205], ["Ru", 5.192, 3.612, 23.205], ["Ru", 4.383, 13.406, 23.205], ["Ru", 4.383, 6.197, 23.205], ["Ru", 1.715, 1.608, 23.205], ["Ru", 1.715, 8.817, 23.205], ["Si", 3.688, 12.224, 25.224], ["Si", 3.688, 5.015, 25.224], ["Si", 1.02, 9.999, 25.224], ["Si", 1.02, 2.79, 25.224], ["Ru", 2.643, 0.008, 25.224], ["Ru", 2.643, 7.217, 25.224], ["Ru", 5.312, 0.588, 25.224], ["Ru", 5.312, 7.797, 25.224], ["Ru", 0.784, 12.421, 25.224], ["Ru", 0.784, 5.212, 25.224], ["Ru", 3.452, 9.802, 25.224], ["Ru", 3.452, 2.593, 25.224], ["Ru", 1.319, 13.691, 15.013], ["Ru", 5.294, 1.726, 14.973], ["Ru", 4.087, 4.092, 14.975], ["Ru", 2.606, 6.321, 14.956], ["Ru", 1.378, 8.798, 15.055], ["Ru", 5.208, 11.106, 15.068], ["Ru", 4.012, 13.623, 14.987], ["Ru", 2.613, 1.561, 14.944], ["Ru", 1.433, 3.946, 14.93], ["Ru", -0.001, 6.468, 14.921], ["Ru", 4.097, 8.688, 14.97], ["Ru", 2.58, 11.315, 15.05], ["Ru", -0.002, 0.033, 12.88], ["Ru", 3.986, 2.422, 12.835], ["Ru", 2.708, 4.782, 12.853], ["Ru", 1.34, 7.221, 12.876], ["Ru", 0.011, 9.595, 12.902], ["Ru", 3.964, 12.002, 12.942], ["Ru", 2.668, 14.4, 12.86], ["Ru", 1.32, 2.379, 12.841], ["Ru", 0.029, 4.794, 12.836], ["Ru", 3.979, 7.201, 12.849], ["Ru", 2.667, 9.651, 12.876], ["Ru", 1.283, 12.034, 12.907], ["Ru", 1.323, 13.608, 10.76], ["Ru", 5.328, 1.587, 10.72], ["Ru", 4.01, 3.996, 10.729], ["Ru", 2.664, 6.388, 10.732], ["Ru", 1.337, 8.809, 10.752], ["Ru", 5.321, 11.21, 10.758], ["Ru", 3.995, 13.592, 10.739], ["Ru", 2.662, 1.582, 10.726], ["Ru", 1.339, 3.992, 10.727], ["Ru", 0.0, 6.405, 10.748], ["Ru", 4.001, 8.816, 10.765], ["Ru", 2.655, 11.217, 10.757], ["Si", 3.76, 12.284, 17.1], ["Si", 3.618, 5.116, 17.117], ["Si", 0.932, 9.946, 17.15], ["Si", 1.068, 2.679, 17.084], ["Ru", 2.654, 0.027, 17.13], ["Ru", 2.654, 7.314, 17.254], ["Ru", 0.058, 0.439, 17.138], ["Ru", 5.254, 7.793, 17.157], ["Ru", 0.935, 12.364, 17.189], ["Ru", 0.774, 5.184, 17.1], ["Ru", 3.415, 9.868, 17.136], ["Ru", 3.585, 2.567, 17.122], ["Si", 1.479, 13.608, 19.231], ["Si", 1.47, 6.363, 19.172], ["Si", 4.188, 1.425, 19.185], ["Si", 4.092, 8.631, 19.211], ["Ru", 2.522, 11.416, 19.204], ["Ru", 2.558, 4.18, 19.105], ["Ru", 5.161, 10.81, 19.175], ["Ru", 5.248, 3.615, 19.125], ["Ru", 4.392, 13.403, 19.153], ["Ru", 4.387, 6.213, 19.153], ["Ru", 1.75, 1.593, 19.132], ["Ru", 1.684, 8.831, 19.181], ["Si", 3.682, 12.227, 21.192], ["Si", 3.682, 5.021, 21.169], ["Si", 0.997, 10.0, 21.193], ["Si", 1.029, 2.78, 21.172], ["Ru", 2.669, 0.013, 21.199], ["Ru", 2.644, 7.214, 21.186], ["Ru", -0.001, 0.589, 21.183], ["Ru", 5.314, 7.793, 21.197], ["Ru", 0.765, 12.41, 21.207], ["Ru", 0.782, 5.188, 21.185], ["Ru", 3.431, 9.807, 21.212], ["Ru", 3.457, 2.613, 21.182]]}, "run_times": ["r²SCAN relaxation of a bulk crystal, in our DFT code (2 atoms): 7 s on 8 vCPUs (AMD EPYC).", "r²SCAN relaxation of a bulk crystal, in our DFT code (12 atoms): 14 s on 16 vCPUs (AMD EPYC).", "r²SCAN relaxation of the bulk crystals on their common plane lattice, in our DFT code (12 atoms): 46 s on 16 vCPUs (Intel Xeon).", "search for the stack's forms with the learned potentials PET-MAD-XS and PET-MAD, 2 runs (120 atoms): 433 to 453 s each on 16 vCPUs (AMD EPYC).", "r²SCAN relaxation of the stack, in our DFT code, 3 runs (120 atoms): 674 to 2,762 s each on 16 vCPUs (Intel Xeon).", "r²SCAN single point, in our DFT code (120 atoms): 171 s on one H100.", "r²SCAN relaxation of one of the parted halves, in our DFT code, 2 runs (60 atoms): 188 to 208 s each on 16 vCPUs (Intel Xeon).", "r²SCAN single point, in our DFT code, 2 runs (60 atoms): 1,055 to 2,333 s each on 16 vCPUs (Intel Xeon).", "PBEsol relaxation of a bulk crystal, in our DFT code (2 atoms): 10 s on 8 vCPUs (AMD EPYC).", "PBEsol relaxation of a bulk crystal, in our DFT code (12 atoms): 50 s on 16 vCPUs (Intel Xeon).", "PBEsol single point, in our DFT code, 2 runs (60 atoms): 280 to 434 s each on 16 vCPUs (Intel Xeon).", "RPBE relaxation of a bulk crystal, in our DFT code (2 atoms): 7 s on 8 vCPUs (AMD EPYC).", "RPBE relaxation of a bulk crystal, in our DFT code (12 atoms): 37 s on 16 vCPUs (AMD EPYC).", "RPBE single point, in our DFT code, 2 runs (60 atoms): 399 to 592 s each on 16 vCPUs (Intel Xeon).", "PBEsol single point, in our DFT code (120 atoms): 28 s on one H100.", "RPBE single point, in our DFT code (120 atoms): 38 s on one H100.", "r²SCAN transmission in our DFT code (252 atoms): 186 s on one H100.", "PBEsol transmission in our DFT code (252 atoms): 156 s on one H100.", "LAK transmission in our DFT code (252 atoms): 221 s on one H100."]}